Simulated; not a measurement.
{"formula": "Y2MnSe4", "space_group": "Fd-3m", "property": "Bader charges", "method": {"name": "r²SCAN+rVV10, with Bader's analysis of the density", "program": "our DFT code", "known_error": "In our tests on over 100 crystals, our DFT code's and VASP's mean charges of an element differed by 0.01 e in the median, and by about 0.3 e at most, in perchlorates, where our DFT code's match a calculation with all the electrons."}, "notes": ["A Bader charge is not an oxidation state: in a salt it's usually smaller, and in an alloy it also counts how the atoms share the space.", "Our own script averages the atoms' charges, and gives any maximum of the density on a bond between two like atoms of a non-metal or metalloid to those atoms.", "The remaining notes are on the crystal's structure and ground state.", "Without a U, the gap in r²SCAN+rVV10 of a compound with moments on an open d shell can be several times too narrow.", "r²SCAN+rVV10 can choose the wrong magnetic order, or give one to a crystal that really has none."], "values": {"mean_charges_e": {"Y": 1.97, "Mn": 1.2, "Se": -1.28}, "mean_basin_volumes_Å3": {"Y": 15.0, "Mn": 16.1, "Se": 36.4}}, "structure": {"origin_choice": 2, "cell": {"a": 11.53}, "sites": [["Y", "16c", 0, 0, 0], ["Mn", "8b", 0.375, 0.375, 0.375], ["Se", "32e", 0.247, 0.247, 0.247]], "relaxed_in": "r²SCAN+rVV10", "starting_structure": "a calculated one, made by putting other elements into a structure from the Materials Project or the Crystallography Open Database and relaxing it with the learned potential PET-OMat"}, "ground_state": {"method": "r²SCAN+rVV10", "program": "our DFT code", "energy_above_hull_meV_per_atom": 20, "magnetic_order": "antiferromagnetic"}, "run_times": {"this_property": ["Our DFT code, r²SCAN+rVV10 single point with Bader charges (28 atoms, 64 k-points, spin-polarised): 74 s on 16 vCPUs (AMD EPYC)."]}}